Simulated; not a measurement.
{"formula": "Sr2GaGeN", "space_group": "P2_1/m", "property": "relaxed structure and formation energy", "method": {"name": "r²SCAN", "program": "dft", "known_error": "On compounds other than oxides and halides in our tests, it missed measured formation enthalpies by 0.06 eV per atom and volumes by 1.6% on average. Its competing phases and elements may have used any of our builds. Put on one zero, their energies agreed within 0.13 meV per atom in nine of ten, but about one magnetic run in fifty ended in another state."}, "notes": ["A learned potential took the relaxation's first steps, and DFT finished it. No distortion of lower symmetry was looked for, except any that an order of spins or orbitals brings, so the crystal may be unstable against one.", "The hull is built from a list of measured and predicted phases of these elements, in the same method. Most of those were relaxed by a learned potential and then loosely by DFT, which in a few left the potential's cell as it was.", "A label such as Sr1 counts that element's sites, in the structure's order.", "Our list of phases has no other structure of this formula, so none was compared."], "caution": "Some of these results are doubtful; see the notes after them.", "values": {"formation_energy_eV_per_atom": -0.809, "energy_above_hull_meV_per_atom": 0, "cohesive_energy_eV_per_atom": 3.83, "band_gap_eV": 0.22, "gap_is_direct": false, "least_direct_gap_eV": 0.9, "density_g_per_cm3": 4.71, "volume_Å3_per_atom": 23.37, "magnetic_order": "none", "dimensions_of_bonding": 3, "is_polar": false, "nearest_neighbours_Å": {"Ga–N": 1.88, "Ga–Ge": 2.45, "Sr–N": 2.51}, "neighbours": {"Sr1": "2 N at 2.71 Å (97° apart), 3 Ga (2 at 3.25 and 1 at 3.40 Å) and 3 Ge (2 at 3.37 and 1 at 3.39 Å) [1 more Ge at 3.65 Å]", "Sr2": "3 N (1 at 2.51 and 2 at 2.75 Å), 3 Ga (2 at 3.26 and 1 at 3.40 Å) and 2 Ge at 3.39 Å [1 more Ge at 3.62 Å]", "Ga": "1 N at 1.88 Å, 2 Ge at 2.45 Å and 6 Sr (2 at 3.25, 2 at 3.26 and 2 at 3.40 Å)", "Ge": "2 Ga at 2.45 Å (112° apart) and 5 Sr (2 at 3.37 and 3 at 3.39 Å) [2 more Sr at 3.62 to 3.65 Å]", "N": "1 Ga at 1.88 Å and 5 Sr (1 at 2.51, 2 at 2.71 and 2 at 2.75 Å) [NGaSr₅ octahedron, angles 84 to 97°]"}, "shortest_distances_of_other_pairs_Å": {"Sr–Sr": 3.64}, "lowest_mixture_of_other_formulas": [{"formula": "Sr3Ga2Ge2", "space_group": "Immm", "share_of_atoms": 0.467, "formation_energy_eV_per_atom": -0.697, "structure_is_by_analogy": true}, {"formula": "Sr3Ga2N4", "space_group": "Pnna", "share_of_atoms": 0.3, "formation_energy_eV_per_atom": -0.791, "structure_is_from": "the Materials Project"}, {"formula": "Sr3Ge2N2", "space_group": "P2_1/m", "share_of_atoms": 0.233, "formation_energy_eV_per_atom": -0.81, "structure_is_from": "the Materials Project"}], "energy_above_that_mixture_meV_per_atom": -57}, "structure": {"cell": {"a": 6.915, "b": 4.065, "c": 8.772, "beta": 108.63}, "sites": [["Sr", "2e", 0.1871, 0.25, 0.3776], ["Sr", "2e", 0.2016, 0.25, 0.9661], ["Ga", "2e", 0.5351, 0.25, 0.7533], ["Ge", "2e", 0.6747, 0.25, 0.2987], ["N", "2e", 0.8224, 0.25, 0.8293]], "relaxed_in": "r²SCAN", "before_relaxation": {"source": "a calculated one from the Materials Project", "space_group": "P2_1/m", "cell": {"a": 6.962, "b": 4.103, "c": 8.816, "beta": 108.57}, "sites": [["Sr", "2e", 0.1854, 0.25, 0.3782], ["Sr", "2e", 0.2019, 0.25, 0.966], ["Ga", "2e", 0.5367, 0.25, 0.7523], ["Ge", "2e", 0.677, 0.25, 0.2997], ["N", "2e", 0.8236, 0.25, 0.8291]]}}, "notes_on_the_results": {"notes": ["With a gap as narrow as this crystal's, r²SCAN can put the wrong valley lowest, as it does in Ge.", "Through its 2 N, Sr1 shares an edge with 1 Sr, and corners with 6 Sr (Sr–N–Sr 97 to 175°). Through its 3 N, Sr2 shares edges with 3 Sr, and corners with 6 Sr (Sr–N–Sr 95 to 175°). That count leaves out Ga and Ge.", "The formation energy is relative to fcc Sr (ferromagnetic in r²SCAN, unlike the real metal; the moments lower that metal by about 8 meV per Sr atom), α-Ga, diamond Ge and N₂ molecules.", "The relaxed crystal is itself among the listed phases, one from the Materials Project, and the Materials Project or the COD lists a sample in its space group.", "No moments survive from a start with parallel spins.", "The band gap is indirect, from Γ to a point near k = (0.5, 0.48, −0.5). The least direct gap lies at a point near k = (0.06, 0, 0). Here k is in the reciprocal axes of the conventional cell.", "In r²SCAN, a gap as narrow as this crystal's is often half the real one, or less."]}, "run_times": {"relaxation_and_ground_state": ["r²SCAN single point, 4 runs (10 atoms): from 8 s (50 k-points, light settings) to 14 s (168 k-points) on 4 vCPUs (AMD EPYC), summing to 43 s.", "r²SCAN relaxation (10 atoms, 96 k-points, 6 steps): 10 s on 16 vCPUs (AMD EPYC).", "r²SCAN single point with band energies (10 atoms, 96 k-points, bands at 155 k-points): 9 s on 16 vCPUs (AMD EPYC).", "r²SCAN single point with band energies, 2 runs (10 atoms, 96 k-points): 16 s (bands at 34 k-points) and 17 s (bands at 35 k-points) on 4 vCPUs (AMD EPYC).", "Together these used 10 vCPU-minutes."]}}